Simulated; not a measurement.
{"formula": "C10H4Ba2O9", "space_group": "C2/c", "property": "spin–orbit splittings at the band edges", "method": {"name": "r²SCAN with spin–orbit coupling", "program": "dft", "known_error": "In our tests on 11 semiconductors with no atom heavier than tellurium, r²SCAN's split-off energies were typically 5% under the measured ones (in Carrier and Wei, arXiv:cond-mat/0403409), while its gaps are usually too narrow, and its spin splittings have had only one test against measurement (Sakano et al., arXiv:1205.3005)."}, "notes": ["The bands, and so the gap, were made self-consistent with spin–orbit coupling, with no atom moved.", "The crystal has an inversion, which with time reversal keeps every level twofold, so no band's spins are split.", "Coordinates of k are in the reciprocal axes of the conventional cell.", "The remaining notes are on the crystal's structure and ground state.", "The gap in r²SCAN+rVV10 is typically 20 to 30% too narrow, by our tests."], "values": {"r²SCAN_gap_without_the_coupling_eV": 2.98, "r²SCAN_gap_with_the_coupling_eV": 2.98, "valence_top_at": "Γ", "conduction_bottom_at": "near k = (0.38, 0.09, −0.35)", "valence_spin_splitting_meV": 0, "valence_spin_splitting_coefficient_α_eV_Å": 0, "conduction_spin_splitting_meV": 0, "conduction_spin_splitting_coefficient_α_eV_Å": 0}, "structure": {"cell": {"a": 7.784, "b": 17.489, "c": 8.97, "beta": 115.08}, "sites": [["Ba", "4e", 0, 0.0294, 0.25], ["Ba", "4e", 0, 0.4315, 0.25], ["H", "8f", 0.0646, 0.3115, 0.6133], ["H", "8f", 0.1084, 0.2201, 0.2935], ["C", "8f", 0.0739, 0.2846, 0.9386], ["C", "8f", 0.0852, 0.2057, 0.9603], ["C", "8f", 0.0936, 0.16, 0.5874], ["C", "8f", 0.2051, 0.4118, 0.9337], ["C", "8f", 0.2355, 0.3287, 0.9763], ["O", "4e", 0, 0.1854, 0.25], ["O", "8f", 0.0799, 0.0872, 0.5726], ["O", "8f", 0.1742, 0.4569, 0.0302], ["O", "8f", 0.1986, 0.4319, 0.7968], ["O", "8f", 0.2505, 0.1936, 0.6424]], "relaxed_in": "r²SCAN+rVV10", "starting_structure": "a measured one from the Crystallography Open Database"}, "ground_state": {"method": "r²SCAN+rVV10", "program": "dft", "energy_above_hull_meV_per_atom": 121, "magnetic_order": "none"}, "notes_on_the_results": {"notes": ["Without the coupling, neither edge is a threefold level that lies clear of the other bands, so no split-off energy is given."]}, "run_times": {"this_property": ["r²SCAN single point, 2 runs (50 atoms): 9 s (20 k-points) and 21 s (80 k-points) on 16 vCPUs (AMD EPYC).", "r²SCAN single point with band energies, 2 runs (50 atoms, 20 k-points): 14 s (bands at 33 k-points) and 19 s (bands at 65 k-points) on 16 vCPUs (AMD EPYC).", "r²SCAN+SOC single point with band energies (50 atoms, 20 k-points, with a search for the band edges over many further k-points): 31 s on 16 vCPUs (AMD EPYC).", "Together these used 25 vCPU-minutes."]}}